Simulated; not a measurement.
{"formula": "In5Bi3", "space_group": "I4/mcm", "property": "shifts of the vibrations at Γ with pressure", "method": {"name": "harmonic modes at Γ, from force constants by displacements in r²SCAN+rVV10, in cells with 2% less and more volume, with the shape and atoms relaxed", "program": "The DFT code, with our own scripts for the modes and their slopes", "known_error": "In our only test on a metal, Sb, the slope was nearly twice the measured one, while in 14 insulators without moments, half of 62 measured slopes, all under 10 cm⁻¹ per GPa, were met within 0.4."}, "notes": ["A Grüneisen parameter is −d ln ν/d ln V, and a slope is that times the frequency over the bulk modulus, both at zero pressure and 0 K.", "Under 50 cm⁻¹ neither a Grüneisen parameter nor a slope counts as a value, since a small error in the forces can change them much.", "In our tests, two codes' Grüneisen parameters differed by up to 0.15 for lines above 170 cm⁻¹, and mostly by up to 0.4 for those from 90 to 150, and none under 90 was compared. For a line near 90 cm⁻¹ that pressure softens fast, they were −5.9 and −4.4.", "In our tests on 20 non-magnetic metals in r²SCAN, 1.5 times the k-points along each axis changed the highest line's Grüneisen parameter by 3% or less in 18, and by 10 and 14% in the other two.", "The k-points can move a metal's low modes far: in our tests a denser mesh raised one by half in one metal, and made a large imaginary one real in another.", "The vibrations are calculated without spin–orbit coupling, which can shift them with such heavy atoms."], "caution": "Some of these results are doubtful; see the notes after them.", "values": {"highest_mode_slope_cm-1_per_GPa": 5.8, "highest_mode_gruneisen_parameter": 2.6, "least_gruneisen_parameter_of_modes_from_50_cm-1": 2.2, "modes": [{"frequency_cm-1": 16, "symmetry": "Eu", "allowed_in": "infrared", "gruneisen_parameter": null, "slope_cm-1_per_GPa": null, "kinetic_energy_and_motion": "In 62%, Bi 38%"}, {"frequency_cm-1": 18, "symmetry": "A2u", "allowed_in": "infrared", "gruneisen_parameter": null, "slope_cm-1_per_GPa": null, "kinetic_energy_and_motion": "In 54%, Bi 46%"}, {"frequency_cm-1": 21, "symmetry": "Eg", "allowed_in": "Raman", "gruneisen_parameter": null, "slope_cm-1_per_GPa": null, "kinetic_energy_and_motion": "Bi 53%, In 47%"}, {"frequency_cm-1": 25, "symmetry": "A2g", "allowed_in": "neither Raman nor infrared", "gruneisen_parameter": null, "slope_cm-1_per_GPa": null, "kinetic_energy_and_motion": "In 87%"}, {"frequency_cm-1": 29, "symmetry": "Eg", "allowed_in": "Raman", "gruneisen_parameter": null, "slope_cm-1_per_GPa": null, "kinetic_energy_and_motion": "Bi 64%, In 36%"}, {"frequency_cm-1": 35, "symmetry": "B2g", "allowed_in": "Raman", "gruneisen_parameter": null, "slope_cm-1_per_GPa": null, "kinetic_energy_and_motion": "In 68%, Bi 32%"}, {"frequency_cm-1": 38, "symmetry": "B1u", "allowed_in": "neither Raman nor infrared", "gruneisen_parameter": null, "slope_cm-1_per_GPa": null, "kinetic_energy_and_motion": "In 56%, Bi 44%"}, {"frequency_cm-1": 39, "symmetry": "Eu", "allowed_in": "infrared", "gruneisen_parameter": null, "slope_cm-1_per_GPa": null, "kinetic_energy_and_motion": "In 63%, Bi 37%"}, {"frequency_cm-1": 43, "symmetry": "B2u", "allowed_in": "neither Raman nor infrared", "gruneisen_parameter": null, "slope_cm-1_per_GPa": null, "kinetic_energy_and_motion": "In 100%; stretches In–Bi"}, {"frequency_cm-1": 47, "symmetry": "Eu", "allowed_in": "infrared", "gruneisen_parameter": null, "slope_cm-1_per_GPa": null, "kinetic_energy_and_motion": "Bi 62%, In 38%"}, {"frequency_cm-1": 48, "symmetry": "A1g", "allowed_in": "Raman", "gruneisen_parameter": null, "slope_cm-1_per_GPa": null, "kinetic_energy_and_motion": "Bi 78%, In 22%"}, {"frequency_cm-1": 52, "symmetry": "B1g", "allowed_in": "Raman", "gruneisen_parameter": 2.8, "slope_cm-1_per_GPa": 3.0, "kinetic_energy_and_motion": "Bi 96%"}, {"frequency_cm-1": 54, "symmetry": "Eu", "allowed_in": "infrared", "gruneisen_parameter": 3.9, "slope_cm-1_per_GPa": 4.4, "kinetic_energy_and_motion": "In 57%, Bi 43%; stretches In–Bi"}, {"frequency_cm-1": 58, "symmetry": "Eg", "allowed_in": "Raman", "gruneisen_parameter": 3.3, "slope_cm-1_per_GPa": 4.0, "kinetic_energy_and_motion": "In 61%, Bi 39%"}, {"frequency_cm-1": 58, "symmetry": "A2g", "allowed_in": "neither Raman nor infrared", "gruneisen_parameter": 3.0, "slope_cm-1_per_GPa": 3.7, "kinetic_energy_and_motion": "Bi 99%"}, {"frequency_cm-1": 62, "symmetry": "A2u", "allowed_in": "infrared", "gruneisen_parameter": 3.3, "slope_cm-1_per_GPa": 4.3, "kinetic_energy_and_motion": "In 61%, Bi 39%; stretches In–Bi"}, {"frequency_cm-1": 63, "symmetry": "B1u", "allowed_in": "neither Raman nor infrared", "gruneisen_parameter": 2.7, "slope_cm-1_per_GPa": 3.6, "kinetic_energy_and_motion": "Bi 50%, In 50%; stretches In–Bi"}, {"frequency_cm-1": 64, "symmetry": "A2u", "allowed_in": "infrared", "gruneisen_parameter": 2.5, "slope_cm-1_per_GPa": 3.3, "kinetic_energy_and_motion": "In 85%"}, {"frequency_cm-1": 65, "symmetry": "B1g", "allowed_in": "Raman", "gruneisen_parameter": 3.9, "slope_cm-1_per_GPa": 5.3, "kinetic_energy_and_motion": "In 96%; stretches In–Bi"}, {"frequency_cm-1": 72, "symmetry": "B2g", "allowed_in": "Raman", "gruneisen_parameter": 3.1, "slope_cm-1_per_GPa": 4.7, "kinetic_energy_and_motion": "In 51%, Bi 49%"}, {"frequency_cm-1": 74, "symmetry": "A1u", "allowed_in": "neither Raman nor infrared", "gruneisen_parameter": 3.2, "slope_cm-1_per_GPa": 5.0, "kinetic_energy_and_motion": "In 100%"}, {"frequency_cm-1": 74, "symmetry": "Eu", "allowed_in": "infrared", "gruneisen_parameter": 2.3, "slope_cm-1_per_GPa": 3.6, "kinetic_energy_and_motion": "In 94%"}, {"frequency_cm-1": 75, "symmetry": "Eg", "allowed_in": "Raman", "gruneisen_parameter": 3.1, "slope_cm-1_per_GPa": 4.8, "kinetic_energy_and_motion": "In 65%, Bi 35%"}, {"frequency_cm-1": 79, "symmetry": "A2g", "allowed_in": "neither Raman nor infrared", "gruneisen_parameter": 2.6, "slope_cm-1_per_GPa": 4.4, "kinetic_energy_and_motion": "Bi 88%; stretches In–Bi"}, {"frequency_cm-1": 84, "symmetry": "Eg", "allowed_in": "Raman", "gruneisen_parameter": 2.8, "slope_cm-1_per_GPa": 4.9, "kinetic_energy_and_motion": "In 90%; stretches In–Bi"}, {"frequency_cm-1": 91, "symmetry": "A1g", "allowed_in": "Raman", "gruneisen_parameter": 2.3, "slope_cm-1_per_GPa": 4.4, "kinetic_energy_and_motion": "In 88%"}, {"frequency_cm-1": 93, "symmetry": "Eu", "allowed_in": "infrared", "gruneisen_parameter": 2.4, "slope_cm-1_per_GPa": 4.8, "kinetic_energy_and_motion": "In 53%, Bi 47%; stretches In–Bi"}, {"frequency_cm-1": 98, "symmetry": "B2g", "allowed_in": "Raman", "gruneisen_parameter": 2.4, "slope_cm-1_per_GPa": 5.0, "kinetic_energy_and_motion": "In 80%, Bi 20%; stretches In–Bi"}, {"frequency_cm-1": 100, "symmetry": "Eu", "allowed_in": "infrared", "gruneisen_parameter": 2.2, "slope_cm-1_per_GPa": 4.7, "kinetic_energy_and_motion": "In 85%; stretches In–Bi"}, {"frequency_cm-1": 100, "symmetry": "A2u", "allowed_in": "infrared", "gruneisen_parameter": 3.6, "slope_cm-1_per_GPa": 7.6, "kinetic_energy_and_motion": "In 52%, Bi 48%; stretches In–Bi"}, {"frequency_cm-1": 101, "symmetry": "A1u", "allowed_in": "neither Raman nor infrared", "gruneisen_parameter": 2.3, "slope_cm-1_per_GPa": 4.9, "kinetic_energy_and_motion": "In 100%"}, {"frequency_cm-1": 103, "symmetry": "A1g", "allowed_in": "Raman", "gruneisen_parameter": 2.9, "slope_cm-1_per_GPa": 6.3, "kinetic_energy_and_motion": "In 90%"}, {"frequency_cm-1": 105, "symmetry": "B1u", "allowed_in": "neither Raman nor infrared", "gruneisen_parameter": 2.6, "slope_cm-1_per_GPa": 5.8, "kinetic_energy_and_motion": "In 95%"}], "bulk_modulus_GPa": 47, "percent_change_of_axes_for_1_percent_of_volume": {"a": 0.27, "c": 0.45}}, "structure": {"cell": {"a": 8.425, "c": 12.701}, "sites": [["In", "4c", 0, 0, 0], ["In", "16l", 0.1449, 0.6449, 0.1662], ["Bi", "4a", 0, 0, 0.25], ["Bi", "8h", 0.3455, 0.8455, 0]], "relaxed_in": "r²SCAN+rVV10", "starting_structure": "a calculated one from the Materials Project"}, "ground_state": {"method": "r²SCAN+rVV10", "program": "dft", "energy_above_hull_meV_per_atom": 54, "magnetic_order": "none"}, "notes_on_the_results": {"notes": ["If it's really a metal, free electrons largely hide the infrared lines.", "The lowest frequency is too near zero to tell whether the crystal would distort, since for such a vibration a real one under 20 cm⁻¹ can't be told from an imaginary one.", "In its harmonic spectrum, by frozen waves, a mode at Γ or on the zone's boundary is too soft, beside the calculation's noise, to be sure of its frequency or that it's real."]}, "run_times": {"this_property": ["r²SCAN+rVV10 relaxation in a fixed cell, 7 runs (16 atoms, 200 k-points): from 7 s (1 step) to 25 s (3 steps) on 16 vCPUs (AMD EPYC), summing to 1.9 min.", "r²SCAN+rVV10 finite-difference Γ-point phonons with their ground state, 3 runs (16 atoms, 200 k-points): 8.8 to 11 min each on 16 vCPUs, summing to 29 min.", "Together these used 8.2 vCPU-hours."]}}